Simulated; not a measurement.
{"formula": "YAg3", "space_group": "I4/mmm", "property": "orbital make-up of the electronic states", "method": {"name": "r²SCAN, with Löwdin's projections of the states", "program": "our DFT code", "known_error": "In our tests on 61 crystals, our DFT code and VASP agreed within 0.05 eV on a centre and 1 point on a share nine times in ten, but another choice of orbitals often changes a share by 10 to 60% of itself, and typically moves a centre by 0.1 eV, or by 0.3 for an early metal's d and 0.7 for a metal's p."}, "notes": ["Our DFT code projects the states on free atoms' orbitals, made orthogonal by Löwdin's method, and our own script averages over energy, so counts and shares are approximate.", "A shell's centre is the mean energy of the middle 80% of its filled states, over all its element's atoms, and its marks are the means around their 10% and 90% points. Its count includes its share of the bonds, so a formally empty shell has one too.", "Energies are from the Fermi level, and states are counted down to −12 eV, or −17 for Y 4d. A shell may have gaps between its marks, so its centre is a mean and needn't be a level. Weight in a distant band can pull a mark far out, and the centre too.", "Densities of states are of both spins, and are converged to about 5%, except beside narrow peaks and in dips. Those at the Fermi level are averaged over about 0.1 eV, so beside a steep edge they take in its tail.", "The d shell of Y is wide enough to take in part of the neighbours' states, so its weight in the filled states and at the Fermi level can be too high."], "caution": "Some of these results are doubtful; see the notes after them.", "structure": {"cell": {"a": 4.432, "c": 8.199}, "sites": [["Y", "2a", 0, 0, 0], ["Ag", "2b", 0, 0, 0.5], ["Ag", "4d", 0, 0.5, 0.25]], "relaxed_in": "r²SCAN", "starting_structure": "a calculated one from the Materials Project"}, "values": {"filled_shells": {"Y 4d": {"electrons_per_atom": 2.2, "centre_eV": -2.38, "lower_mark_eV": -5.8, "upper_mark_eV": -0.2}, "Ag 4d": {"electrons_per_atom": 9.8, "centre_eV": -5.07, "lower_mark_eV": -5.9, "upper_mark_eV": -4.1}}, "states_at_the_fermi_level_per_eV_per_atom": 0.51, "mean_states_per_eV_per_atom_in_ranges_from_the_fermi_level": {"−1.5 to 0 eV": 0.41, "−0.3 to 0 eV": 0.48, "0 to 0.3 eV": 0.45, "0 to 1.5 eV": 0.45}, "shares_at_the_fermi_level_percent": {"Y 4d": 50, "Ag 4d": 7, "the rest": 44}, "states_at_the_fermi_level_per_eV_per_atom_of_its_element": {"Y 4d": 1.01, "Ag 4d": 0.044}}, "ground_state": {"method": "r²SCAN", "program": "our DFT code", "energy_above_hull_meV_per_atom": 52, "magnetic_order": "none"}, "notes_on_the_results": {"notes": ["Within 1.5 eV of the Fermi level the density of states, per eV and atom and averaged over about 0.1 eV, is highest (0.65) at +0.95 eV. It stays above half of that from −1.28 to +1.23 eV. Within 1.5 eV of the Fermi level it is lowest (0.26) at the lower end of that range.", "The rest of the states lies in shells that aren't named, such as most elements' outer s, or in no orbital, as between the atoms. At the Fermi level it is so large that the named shells are a poor description. Most metals' empty p shells aren't projected on, so their neighbours' counts and shares take in part of that weight.", "The remaining notes are on the crystal's structure and ground state.", "Another structure of this formula, one built by analogy with a form of YAu₃, in space group Pmmn, lies 40 meV per atom below the crystal."]}, "run_times": {"this_property": ["Our DFT code, r²SCAN single point with density of states (4 atoms, 9×9×9 k-mesh, 17×17×17 k-mesh for the density of states): 27 s on 4 vCPUs (Intel Xeon)."]}}